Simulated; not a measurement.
{"formula": "C12H6O4S2", "space_group": "P2_1/c", "property": "Bader charges", "method": {"name": "r²SCAN+rVV10, with Bader's analysis of the density", "program": "our DFT code", "known_error": "In our tests on over 100 crystals, our DFT code's and VASP's mean charges of an element differed by 0.01 e in the median, and by about 0.3 e at most, in perchlorates, where our DFT code's match a calculation with all the electrons."}, "notes": ["Sites are numbered by element in the order of the structure's list, and are given only where an element's atoms differ by 0.05 e or more.", "A Bader charge is not an oxidation state: in a salt it's usually smaller, and in an alloy it also counts how the atoms share the space.", "Our own script averages the atoms' charges, and gives any maximum of the density on a bond between two like atoms of a non-metal or metalloid to those atoms.", "The remaining notes are on the crystal's structure and ground state.", "In a crystal of molecules, the gap in r²SCAN+rVV10 was typically 35 to 45% narrower than by G₀W₀ in our tests."], "structure": {"cell": {"a": 6.951, "b": 4.792, "c": 16.267, "beta": 110.62}, "sites": [["C", "4e", 0.0083, 0.087, 0.0369], ["C", "4e", 0.0399, 0.67, 0.835], ["C", "4e", 0.1266, 0.0765, 0.6476], ["C", "4e", 0.1547, 0.2137, 0.5757], ["C", "4e", 0.4125, 0.6887, 0.1626], ["C", "4e", 0.4394, 0.5579, 0.0954], ["H", "4e", 0.097, 0.6012, 0.7847], ["H", "4e", 0.4371, 0.1079, 0.4276], ["H", "4e", 0.5127, 0.646, 0.6982], ["O", "4e", 0.2555, 0.6313, 0.1939], ["O", "4e", 0.3127, 0.1514, 0.5472], ["S", "4e", 0.1652, 0.5731, 0.4076]], "relaxed_in": "r²SCAN+rVV10", "starting_structure": "a measured one from the Crystallography Open Database"}, "values": {"mean_charges_e": {"C": 0.27, "H": 0.13, "O": -1.18, "S": 0.3}, "charges_of_unlike_sites_e": {"C1": -0.13, "C2": -0.22, "C3": 0.52, "C4": 0.55, "C5": 0.46, "C6": 0.46}, "mean_basin_volumes_Å3": {"C": 9.8, "H": 5.6, "O": 13.7, "S": 23.8}}, "ground_state": {"method": "r²SCAN+rVV10", "program": "our DFT code", "energy_above_hull_meV_per_atom": 411, "magnetic_order": "none"}, "notes_on_the_results": {"notes": ["The remaining notes are on the crystal's structure and ground state.", "Its volume ends 6% smaller than in the measured structure from which it began. The calculation leaves out thermal and zero-point expansion."]}, "run_times": {"this_property": ["Our DFT code, r²SCAN+rVV10 single point with Bader charges (48 atoms, 80 k-points): 31 s on 16 vCPUs (AMD EPYC)."]}}